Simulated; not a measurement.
{"formula": "K2AgInF6", "space_group": "R-3", "property": "orbital make-up of the electronic states", "method": {"name": "r²SCAN, with Löwdin's projections of the states", "program": "our DFT code", "known_error": "In our tests on 61 crystals, our DFT code and VASP agreed within 0.05 eV on a centre and 1 point on a share nine times in ten, but another choice of orbitals often changes a share by 10 to 60% of itself, and typically moves a centre by 0.1 eV, or by 0.3 for an early metal's d and 0.7 for a metal's p."}, "notes": ["Our DFT code projects the states on free atoms' orbitals, made orthogonal by Löwdin's method, and our own script averages over energy, so counts and shares are approximate.", "A shell's centre is the mean energy of the middle 80% of its filled states, over all its element's atoms, and its marks are the means around their 10% and 90% points. Its count includes its share of the bonds, so a formally empty shell has one too.", "What a shell has below the lowest energy that is counted, as in the 2s bands of N, O and F, is left out, so its count can be short.", "Energies are from the valence-band top, and states are counted down to −12 eV, or −17 for K 3p and In 5s. A shell may have gaps between its marks, so its centre is a mean and needn't be a level. Weight in a distant band can pull a mark far out, and the centre too.", "The shares of the highest filled and the lowest empty state are means over any states that are degenerate with them. Those within 0.3 eV can differ, since a flatter band nearby can outweigh that state.", "These states are calculated without spin–orbit coupling, which would split In 5p.", "The remaining notes are on the crystal's structure and ground state.", "r²SCAN puts Cu's and Ag's filled d levels too high, so such a compound's gap is typically 1 to 2 eV too narrow, and can close."], "caution": "Some of these results are doubtful; see the notes after them.", "values": {"filled_shells": {"K 3p": {"electrons_per_atom": 6.0, "centre_eV": -12.09, "lower_mark_eV": -12.1, "upper_mark_eV": -12.0}, "Ag 4d": {"electrons_per_atom": 9.9, "centre_eV": -0.77, "lower_mark_eV": -2.5, "upper_mark_eV": -0.1}, "In 5s": {"electrons_per_atom": 0.4, "centre_eV": -6.36, "lower_mark_eV": -6.4, "upper_mark_eV": -4.8}, "In 5p": {"electrons_per_atom": 0.5, "centre_eV": -4.69, "lower_mark_eV": -5.1, "upper_mark_eV": -3.2}, "F 2p": {"electrons_per_atom": 5.7, "centre_eV": -3.64, "lower_mark_eV": -5.1, "upper_mark_eV": -2.9}}, "shares_within_0.3_eV_of_the_valence_band_top_percent": {"Ag 4d": 81, "F 2p": 16, "the rest": 2}, "shares_within_0.3_eV_of_the_conduction_band_bottom_percent": {"In 5s": 16, "F 2p": 5, "the rest": 79}, "shares_of_the_highest_filled_state_percent": {"Ag 4d": 77, "F 2p": 22, "the rest": 1}, "shares_of_the_lowest_empty_state_percent": {"In 5s": 16, "F 2p": 3, "the rest": 81}}, "structure": {"cell": {"a": 6.299, "c": 14.547}, "sites": [["K", "6c", 0, 0, 0.2542], ["Ag", "3a", 0, 0, 0], ["In", "3b", 0, 0, 0.5], ["F", "18f", 0.0362, 0.4354, 0.2487]], "relaxed_in": "r²SCAN", "starting_structure": "a calculated one from the Open Quantum Materials Database"}, "ground_state": {"method": "r²SCAN", "program": "our DFT code", "energy_above_hull_meV_per_atom": 14, "magnetic_order": "none"}, "notes_on_the_results": {"notes": ["The highest energy at which K 3p holds most of the states is −12.01 eV, and the next band begins 5.45 eV above that.", "The rest of the states lies in shells that aren't named, such as most elements' outer s, or in no orbital, as between the atoms. At the conduction-band bottom it is so large that the named shells are a poor description. Most metals' empty p shells aren't projected on, so their neighbours' counts and shares take in part of that weight."]}, "run_times": {"this_property": ["Our DFT code, r²SCAN single point with density of states (10 atoms, 5×5×5 k-mesh, 11×11×11 k-mesh for the density of states): 20 s on 16 vCPUs (Intel Xeon)."]}}